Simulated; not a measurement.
{"formula": "Sr12Pd6In", "space_group": "Im-3", "property": "Bader charges", "method": {"name": "r²SCAN, with Bader's analysis of the density", "program": "our DFT code", "known_error": "In our tests on over 100 crystals, our DFT code's and VASP's mean charges of an element differed by 0.01 e in the median, and by about 0.3 e at most, in perchlorates, where our DFT code's match a calculation with all the electrons."}, "notes": ["A Bader charge is not an oxidation state: in a salt it's usually smaller, and in an alloy it also counts how the atoms share the space.", "Our own script averages the atoms' charges, and gives any maximum of the density on a bond between two like atoms of a non-metal or metalloid to those atoms.", "Electrons between the atoms, as in an electride, count as an atom's unless the density has a maximum there.", "The remaining notes are on the crystal's structure and ground state.", "r²SCAN can give a metal moments that are too large, or that the real one lacks, and can choose the wrong order."], "structure": {"cell": {"a": 10.966}, "sites": [["Sr", "24g", 0, 0.1803, 0.3091], ["Pd", "12e", 0.1218, 0, 0.5], ["In", "2a", 0, 0, 0]], "relaxed_in": "r²SCAN", "starting_structure": "a calculated one from the Alexandria database"}, "values": {"mean_charges_e": {"Sr": 1.14, "Pd": -1.69, "In": -2.5}, "mean_basin_volumes_Å3": {"Sr": 26.3, "Pd": 40.2, "In": 77.1}, "electrons_outside_the_atoms_per_formula_unit": 1.09}, "ground_state": {"method": "r²SCAN", "program": "our DFT code", "energy_above_hull_meV_per_atom": 56, "magnetic_order": "ferromagnetic"}, "notes_on_the_results": {"notes": ["The density has maxima away from the nuclei, whose 1.09 electrons per formula unit belong to no atom.", "The basins leave out 4% of the cell, where the density is under 0.001 electrons per bohr³ or belongs to no atom."]}, "run_times": {"this_property": ["Our DFT code, r²SCAN single point with Bader charges (19 atoms, 6×6×6 k-mesh, spin-polarised): 3.7 min on 16 vCPUs (Intel Xeon)."]}}